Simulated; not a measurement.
{"formula": "Cu3Si", "space_group": "Pmmn", "property": "surface energy and work function", "of": {"face": "(0 1 0)", "termination": "half a plane of Cu, with CuSi at 1.28 Å beneath it as cut"}, "method": {"name": "r²SCAN on a slab", "program": "dft", "known_error": "In our r²SCAN tests, work functions were 0.2 eV too low on average and up to 0.7 (37 faces of 16 crystals), and five elements' mean surface energies within 21% of measurement; compounds' are untested."}, "notes": ["The surface stress is rough: in our test on one face of a metal, it went from 0.8 to 1.9 N/m with the mesh and the thickness.", "The cut leaves half of one plane on each side, and a face that ends in a whole plane can have very different values.", "The cut breaks 33.1 Cu–Cu (2.51 to 2.61 Å) and 33.1 Cu–Si (2.50 to 2.63 Å) bonds per nm², for the two new faces together.", "The slab is bare and stoichiometric. A learned potential (PET-OMat) chose its cut and starting positions, from which r²SCAN relaxed it. A reconstruction may have been missed, and no other thickness was tried."], "structure": {"origin_choice": 2, "cell": {"a": 4.083, "b": 5.134, "c": 4.44}, "sites": [["Cu", "2a", 0.25, 0.25, 0.1528], ["Cu", "4e", 0.25, 0.0008, 0.666], ["Si", "2b", 0.25, 0.75, 0.1816]], "relaxed_in": "r²SCAN", "starting_structure": "a calculated one from the Alexandria database", "slab": {"atoms": 48, "thickness_A": 15.4, "surface_cell": {"a": 4.08, "b": 8.88, "gamma": 90.0}}}, "values": {"surface_energy_J_per_m2": 1.51, "work_function_eV": 4.59, "tensile_surface_stress_averaged_over_directions_N_per_m": 1.0, "outer_atoms_move_out_from_slab_middle_A": {"Cu": -0.21}}, "ground_state": {"method": "r²SCAN", "program": "dft", "energy_above_hull_meV_per_atom": 12, "magnetic_order": "none"}, "notes_on_the_results": {"notes": ["Another cut of this face gives 1.51 J/m², as the mean of its two sides.", "Another cut of this face gives 1.47 J/m²."]}, "run_times": {"this_property": ["The learned potential PET-OMat, first guess at the structure, which DFT may not use (8 atoms): 10 s on 4 vCPUs (AMD EPYC).", "The learned potential PET-OMat, screening and relaxations of candidate slabs, 3 runs (at most 112 atoms): from 25 s (1 face) to 2.5 min (12 faces) on 16 vCPUs (AMD EPYC), summing to 4.0 min.", "r²SCAN relaxation in a fixed cell, 6 runs (cell with vacuum): from 22 s (24 atoms, 72 k-points, 4 steps) to 2.4 min (48 atoms, 45 k-points, 6 steps) on 16 vCPUs (AMD EPYC), summing to 5.5 min.", "r²SCAN single point, 10 runs: from 9 s (8 atoms, 2,310 k-points) to 2.8 min (48 atoms, 98 k-points, cell with vacuum) on 16 vCPUs (AMD EPYC), summing to 8.0 min.", "Together these used 4.7 vCPU-hours.", "These runs were for 6 cuts of its faces together."]}}